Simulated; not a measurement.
{"formula": "TlCuNpSe3", "space_group": "Cmcm", "property": "band gap", "method": {"name": "HSE06, without phonons or spin–orbit coupling", "program": "dft", "known_error": "We have no test on such magnets, and in our tests on four magnetic dioxides of actinides HSE06 missed the measured gap by 0.3 eV on average."}, "notes": ["Whether the gap is direct is judged in the zone of the magnetic cell, which is twice as large as the crystal's primitive cell and folds its bands.", "Spin–orbit coupling, which is left out, splits a partly filled f shell, and may change this gap markedly.", "The remaining notes are on the crystal's structure and ground state.", "A partly filled 5f shell has several states in r²SCAN, and a calculation can end in one that is up to 0.1 eV per atom above the lowest, with another gap and another ranking of the magnetic orders.", "The ground state's moments on neptunium are the spins alone, without the orbital moments that spin–orbit coupling brings. The real moments on neptunium, and their order, may be quite different, or they may vanish.", "r²SCAN puts the filled 5f levels of neptunium too high and the empty ones too low, so the real gap may be much wider than r²SCAN's.", "r²SCAN+rVV10 can choose the wrong magnetic order, or give one to a crystal that really has none."], "caution": "The crystal's structure or ground state is in some doubt; see the notes after the results.", "structure": {"cell": {"a": 4.074, "b": 14.24, "c": 10.623}, "sites": [["Tl", "4c", 0, 0.2522, 0.25], ["Cu", "4c", 0, 0.5357, 0.25], ["Np", "4a", 0, 0, 0], ["Se", "4c", 0, 0.9354, 0.25], ["Se", "8f", 0, 0.3693, 0.5611]], "relaxed_in": "r²SCAN+rVV10", "starting_structure": "a calculated one from the Alexandria database"}, "values": {"band_gap_eV": 1.42, "gap_type": "indirect", "least_direct_gap_eV": 1.6, "band_gap_with_spin_orbit_eV": null}, "ground_state": {"method": "r²SCAN+rVV10", "program": "dft", "energy_above_hull_meV_per_atom": 0, "band_gap_eV": 0.78, "band_gap_with_spin_orbit_eV": 0.76, "magnetic_order": "antiferromagnetic"}, "notes_on_the_results": {"notes": ["HSE06 with spin–orbit coupling isn't set up here for magnets. The change that the coupling makes in r²SCAN+rVV10 would leave a gap of 1.39 eV, but what it does to this partly filled shell there needn't hold in HSE06.", "The remaining notes are on the crystal's structure and ground state.", "The ground state's band edges weren't searched for again with spin–orbit coupling, so its gap with that may be too wide."]}, "run_times": {"this_property": ["HSE06 single point with band energies (24 atoms, 12 k-points, bands at 7 k-points, spin-polarised): 17 min on 32 vCPUs (Intel Xeon).", "PBEsol+U single point (24 atoms, 4 k-points, spin-polarised): 3.8 min on 16 vCPUs (Intel Xeon).", "PBEsol+U single point (24 atoms, 4 k-points, spin-polarised): 42 s on 4 vCPUs (Intel Xeon).", "PBEsol+U search for the lowest filling of the orbitals (24 atoms, 4 k-points, spin-polarised, light settings): 10 min on 4 vCPUs (Intel Xeon).", "HSE06 single point with band energies, with its SCF unconverged, 2 runs (24 atoms, 12 k-points, bands at 7 k-points, spin-polarised): 9.5 to 16 min each on 32 vCPUs (Intel Xeon).", "Together these used 24 vCPU-hours."]}}